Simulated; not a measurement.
{"reaction": "NbCl4(NiPr2) → NbCl4 + NiPr2", "what": "Loss of NiPr2 from tetrachloro(diisopropylamido)niobium as a radical, in the gas", "ligands": {"NiPr2": "diisopropylamido"}, "about": "Each species is calculated as one uncharged molecule in vacuum, in its lowest form found, whatever its form in a real solid, liquid or vapour. Molecules are chosen to fill series, and some have never been made.", "series": ["Loss of X from NbCl4X as a radical, in the gas"], "method": {"program": "The DFT code, in Gaussian basis sets, with all electrons and scalar relativity (X2C).", "structures": "Shapes, conformers and spins were searched with the learned potential OrbMol-v2. The lowest few of each spin were then relaxed in PBE0-D3(BJ), which also gave the harmonic vibrations. That used x2c-TZVPPall on C and H, and the energies' basis on other atoms.", "energies": "Single points on those structures, each with a search for lower electronic states, in x2c-TZVPPall (quadruple zeta from K on) with added diffuse functions, and with no counterpoise correction. Open shells are unrestricted, and so is a singlet where that lowers it. Each species has the spin that is lowest in ωB97M-V, which is the main method. ωB97M(2) is a double hybrid. Its second-order term can fail badly for a partly filled d shell, above all in the first row.", "CCSD(T)": "On restricted Hartree–Fock orbitals, in x2c-TZVPPall, plus MP2's change on going to x2c-QZVPPall with added diffuse functions. Hf to Hg instead have cc-pwCVTZ-PP and cc-pwCVQZ-PP, with core potentials. The valence is correlated, with any shells just under it, and the rest is frozen. It isn't extrapolated to a complete basis.", "thermal_terms": "An ideal gas at 1 bar, of rigid rotors with PBE0-D3(BJ)'s unscaled harmonic vibrations. The entropy of modes under about 100 cm⁻¹ is damped by Grimme's formula. Only one conformer counts, so entropies and free energies of floppy molecules are rough. All the methods share these terms, and the spin–orbit shift.", "charges_and_bond_orders": "Intrinsic charges and spin populations come from the DFT code's own form of intrinsic atomic orbitals, and bond orders are Wiberg–Mayer indices in similar orbitals.", "spin_orbit_coupling": "Its shift is that of self-consistent two-component PBE0, in a triple-zeta basis with spin–orbit core potentials on heavy atoms. A light degenerate radical has its first-order lowering instead, and a free F, Cl or Br atom has its hydride's shift plus that lowering (an atom's from the DFT code's built-in PBE atom)."}, "check_against_measurements": "This reaction counts as unchecked, as the check had too few cases like it. On 30 measured transition metals' bond enthalpies (nearly all to F, Cl or methyl, and none of them to Zr or Hf), ωB97M-V is off by a mean of 18 kJ/mol (4.8%), and passes the marks that were set beforehand.", "check_of_the_search": "Of 139 random reactions that were searched again, with 2.5 times the effort and other random starts, 0 of 263 species and 2 of 32 saddles came out over 4 kJ/mol lower. The largest fall in a barrier was 41 kJ/mol (13%). The reaction enthalpies moved by a mean of 0.1 kJ/mol (0.04%). That leaves out 1 whose repeat hadn't ended.", "doubts": ["Some of these results are doubtful; see the notes after them."], "products_less_reactants": {"enthalpy_at_298_K_kJ_per_mol": {"ωB97M-V": 235.4, "PBE0-D3(BJ)": 239.8, "r²SCAN-D4": 239.8, "ωB97M(2)": 262.3, "CCSD(T)": 262.7}, "agreement": "The 5 values agree on its sign. They span 27 kJ/mol, or 12% of ωB97M-V's.", "its_parts_kJ_per_mol": {"ωB97M-V electronic energy": 246.0, "spin–orbit shift": -0.2, "PBE0-D3(BJ) zero-point energy": -11.1, "heating to 298 K": 0.7}, "PBE0-D3(BJ)_entropy_at_298_K_J_per_mol_K": 207, "ωB97M-V_Gibbs_energy_at_1_bar_kJ_per_mol": {"298 K": 174, "500 K": 131, "700 K": 90}, "D3(BJ)_dispersion's_part_of_PBE0's_value_kJ_per_mol": 39.4}, "the_broken_bond_in_PBE0-D3(BJ)": {"ligand": "NiPr2", "distances_Å": {"Nb–N": 1.886}, "bond_order": 1.3, "relaxed_force_constant_N_per_m": 426, "ligand's_intrinsic_charge_e": 0.07, "ligand's_Bader_charge_e": -0.18, "electronic_energy_to_part_the_unrelaxed_fragments_kJ_per_mol": 403, "their_relaxation_afterwards_kJ_per_mol": {"the rest": -132, "the ligand": -21}}, "ceilings_on_the_rate": {"method": "A rough ceiling, as no path was searched: the equilibrium constant, times the rate at which the two products would rejoin if every collision of hard spheres 5 Å across did so, and at most kT/h. A barrier to rejoining, a change of spin or the need to line up makes the real rate lower, perhaps by powers of ten. It's the forward rate alone, in the high-pressure limit, so a small molecule at a reactor's pressure can be far slower, and a surface far faster. The rates aren't checked against measurements, and an error of 10 kJ/mol changes one 8-fold at 300 °C. The methods share their entropies, whose error can be tenfold too, and isn't in the spread.", "200 °C": {"log10_of_the_rate_per_s": {"ωB97M-V": -5.4, "PBE0-D3(BJ)": -5.9, "r²SCAN-D4": -5.9, "ωB97M(2)": -8.4, "CCSD(T)": -8.5}, "spread_across_methods_in_powers_of_ten": 3.0, "in_ωB97M-V": {"set_by": "the products' parting", "ΔH_kJ_per_mol": 233, "log10_of_the_prefactor_of_exp(−ΔH/RT)_per_s": 20.3}}, "300 °C": {"log10_of_the_rate_per_s": {"ωB97M-V": -0.9, "PBE0-D3(BJ)": -1.3, "r²SCAN-D4": -1.3, "ωB97M(2)": -3.4, "CCSD(T)": -3.4}, "spread_across_methods_in_powers_of_ten": 2.5, "in_ωB97M-V": {"set_by": "the products' parting", "ΔH_kJ_per_mol": 232, "log10_of_the_prefactor_of_exp(−ΔH/RT)_per_s": 20.2}}, "400 °C": {"log10_of_the_rate_per_s": {"ωB97M-V": 2.2, "PBE0-D3(BJ)": 1.8, "r²SCAN-D4": 1.9, "ωB97M(2)": 0.1, "CCSD(T)": 0.1}, "spread_across_methods_in_powers_of_ten": 2.1, "in_ωB97M-V": {"set_by": "the products' parting", "ΔH_kJ_per_mol": 231, "log10_of_the_prefactor_of_exp(−ΔH/RT)_per_s": 20.1}}}, "species": [{"species": "NbCl4(NiPr2)", "name": "tetrachloro(diisopropylamido)niobium", "formula": "C6H14Cl4NNb", "spin": "singlet", "starts_relaxed": {"by the learned potential": 32, "by DFT, until clearly higher": 1}, "in_PBE0-D3(BJ)": {"bonds_to_the_centre": [{"ligand": "Cl", "count": 1, "distances_Å": {"Nb–Cl": 2.317}, "bond_order": 0.94, "relaxed_force_constant_N_per_m": 193, "ligand's_intrinsic_charge_e": -0.32}, {"ligand": "Cl", "count": 1, "distances_Å": {"Nb–Cl": 2.28}, "bond_order": 1.04, "relaxed_force_constant_N_per_m": 230, "ligand's_intrinsic_charge_e": -0.26}, {"ligand": "Cl", "count": 2, "distances_Å": {"Nb–Cl": 2.361}, "bond_order": 0.8, "relaxed_force_constant_N_per_m": 176, "ligand's_intrinsic_charge_e": -0.41}, {"ligand": "NiPr2", "count": 1, "distances_Å": {"Nb–N": 1.886}, "bond_order": 1.3, "relaxed_force_constant_N_per_m": 426, "ligand's_intrinsic_charge_e": 0.07}], "angles_degrees": {"Cl–Nb–Cl": [87, 89, 125, 172], "Cl–Nb–N": [94, 114, 121]}, "centre's_charge_e": {"intrinsic": 1.32, "Bader": 2.43}, "dipole_moment_D": 5.87, "highest_filled_level_eV": -7.63, "orbital_gap_eV": 4.2, "zero_point_energy_kJ_per_mol": 526.7, "entropy_at_298_K_J_per_mol_K": 561, "strongest_harmonic_infrared_bands_[cm⁻¹,km/mol]": [[368, 206], [420, 109], [1202, 65], [3060, 61], [3138, 54]], "atoms_Å": "Nb 0.000 0.000 0.000; Cl -1.961 1.213 0.220; Cl 1.205 -0.855 1.736; Cl 1.149 2.047 0.251; Cl -1.343 -1.943 0.010; C 0.541 1.289 -3.514; C -0.141 0.176 -2.734; C -0.704 -0.930 -3.611; N 0.746 -0.365 -1.693; C 1.972 -1.063 -2.101; C 1.919 -2.529 -1.703; C 3.206 -0.363 -1.558; H -0.170 1.738 -4.209; H 1.380 0.905 -4.096; H 0.906 2.065 -2.841; H -0.995 0.631 -2.206; H -1.434 -0.511 -4.305; H -1.197 -1.690 -3.005; H 0.083 -1.404 -4.201; H 1.998 -1.003 -3.193; H 2.798 -3.046 -2.093; H 1.916 -2.637 -0.617; H 1.025 -3.015 -2.092; H 3.223 0.689 -1.841; H 4.102 -0.847 -1.950; H 3.240 -0.419 -0.468"}}, {"species": "NbCl4", "name": "niobium tetrachloride", "formula": "Cl4Nb", "spin": "doublet", "⟨S²⟩_in_ωB97M-V": 0.753, "starts_relaxed": {"by the learned potential": 16, "by DFT, until clearly higher": 5}, "in_PBE0-D3(BJ)": {"bonds_to_the_centre": [{"ligand": "Cl", "count": 4, "distances_Å": {"Nb–Cl": 2.266}, "bond_order": 1.05, "relaxed_force_constant_N_per_m": 267, "ligand's_intrinsic_charge_e": -0.29}], "angles_degrees": {"Cl–Nb–Cl": [106, 118]}, "centre's_charge_e": {"intrinsic": 1.18, "Bader": 2.12}, "centre's_intrinsic_spin_population": 0.91, "dipole_moment_D": 0.0, "highest_filled_level_eV": -6.36, "orbital_gap_eV": 2.58, "zero_point_energy_kJ_per_mol": 13.0, "entropy_at_298_K_J_per_mol_K": 378, "strongest_harmonic_infrared_bands_[cm⁻¹,km/mol]": [[109, 4], [415, 103], [442, 233]], "atoms_Å": "Nb 0.000 0.000 0.000; Cl 0.593 -2.025 -0.827; Cl -2.192 0.345 0.462; Cl 0.523 1.496 -1.620; Cl 1.076 0.185 1.986"}}, {"species": "NiPr2", "name": "diisopropylaminyl radical", "formula": "C6H14N", "smiles": "CC(C)[N]C(C)C", "spin": "doublet", "⟨S²⟩_in_ωB97M-V": 0.754}], "notes_on_the_results": {"doubts": ["ωB97M-V's reaction energy is 27 kJ/mol below CCSD(T)'s 273 (both electronic), so the main value is unsure."]}, "run_times": ["search over shapes, conformers and spins, with the learned potential OrbMol-v2, 3 runs (5 to 26 atoms): 23 to 288 s each on 4 vCPUs (AMD EPYC).", "PBE0-D3(BJ) relaxations and vibrations, in the DFT code (26 atoms): 416 s on 16 vCPUs (AMD EPYC).", "single points in four functionals, with PBE0's charges and bond orders, in the DFT code (26 atoms): 226 s on 16 vCPUs (AMD EPYC).", "PBE0-D3(BJ) relaxations and vibrations, in the DFT code (5 atoms): 1,064 s on 4 vCPUs (AMD EPYC).", "single points in four functionals, with PBE0's charges and bond orders, in the DFT code (5 atoms): 100 s on 4 vCPUs (AMD EPYC).", "PBE0-D3(BJ) relaxations and vibrations, in the DFT code (21 atoms): 71 s on 8 vCPUs (AMD EPYC).", "single points in four functionals, with PBE0's charges and bond orders, in the DFT code (21 atoms): 65 s on 8 vCPUs (AMD EPYC).", "PBE0 single points without and with spin–orbit coupling, in the DFT code, 2 runs (21 to 26 atoms): 71 to 93 s each on 8 vCPUs (AMD EPYC).", "CCSD(T) in a triple-zeta basis, and MP2 in a quadruple-zeta one, in the DFT code (26 atoms): 70 s on one H200.", "PBE0 single points without and with spin–orbit coupling, in the DFT code (5 atoms): 57 s on 4 vCPUs (AMD EPYC).", "CCSD(T) in a triple-zeta basis, and MP2 in a quadruple-zeta one, in the DFT code (5 atoms): 465 s on 8 vCPUs (AMD EPYC).", "CCSD(T) in a triple-zeta basis, and MP2 in a quadruple-zeta one, in the DFT code, in which at least one calculation stopped for want of memory (21 atoms): 104 s on 16 vCPUs (AMD EPYC).", "CCSD(T) in a triple-zeta basis, and MP2 in a quadruple-zeta one, in the DFT code (21 atoms): 586 s on 32 vCPUs (AMD EPYC).", "PBE0-D3(BJ) single points of the two unrelaxed fragments, in the DFT code (5 atoms): 14 s on 8 vCPUs (AMD EPYC)."]}